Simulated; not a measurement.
{"formula": "SrAl2S4", "space_group": "Cccm", "property": "Seebeck coefficient against doping and temperature", "of": {"carriers": "electrons"}, "method": {"name": "Boltzmann equation at a constant relaxation time, on r²SCAN's bands with spin–orbit coupling", "program": "The DFT code and BoltzTraP2 26.3.1", "known_error": "In our only tests with gaps over 1 eV in r²SCAN, on three oxides and TiCoSb, whose gaps reach 2.2 eV, it fell short of all 14 measured coefficients, typically by a third. Our checks add no k-points between the lines that a note describes, so a value can occasionally be off by several times what they show, above all where many bands cross near an edge, as in a supercell."}, "notes": ["Each mass is that of one parabolic band with as many electrons and the same conductivity or Seebeck coefficient.", "The values without an axis are for grains of all orientations side by side.", "While one sign of carrier conducts, the coefficient depends on how the relaxation time changes with energy, and not on its length. The second set of values has scattering in proportion to the density of states, which in doped crystals missed measurements by more, nearly always falling short, and sometimes had the wrong sign.", "Doping only moves the Fermi level in the static crystal's bands, which is crude at 10²¹ per cm³. Phonon drag and polarons are left out, and whether the crystal can be so doped or so heated isn't calculated.", "The remaining notes are on the crystal's structure and ground state.", "A real form can lie above another if it is made at high pressure or temperature. DFT can also misrank two forms, as r²SCAN puts rutile above anatase, and hcp Co above bcc.", "The gap in r²SCAN is typically 20 to 30% too narrow, by our tests."], "caution": "The crystal's structure or ground state is in some doubt; see the notes after the results.", "structure": {"cell": {"a": 5.936, "b": 10.555, "c": 10.584}, "sites": [["Sr", "4a", 0, 0, 0.25], ["Al", "8l", 0.001, 0.2606, 0], ["S", "8k", 0.25, 0.25, 0.1614], ["S", "8l", 0.2337, 0.911, 0]], "relaxed_in": "r²SCAN", "starting_structure": "a calculated one from the Materials Project"}, "values": {"net_doping_per_cm3": [1e+18, 1e+19, 1e+20, 1e+21], "seebeck_coefficient_microvolt_per_K": {"300 K": [-486, -290, -123, -38], "600 K": [-591, -394, -210, -71], "900 K": [-654, -456, -264, -101]}, "seebeck_coefficient_with_scattering_by_density_of_states_microvolt_per_K": {"300 K": [-447, -250, -69, -5], "600 K": [-522, -324, -137, -11], "900 K": [-576, -378, -186, -29]}, "seebeck_coefficient_by_axis_microvolt_per_K": {"a": {"300 K": [-481, -286, -119, -38], "600 K": [-587, -391, -207, -76], "900 K": [-653, -456, -265, -105]}, "b": {"300 K": [-480, -284, -114, -38], "600 K": [-579, -382, -198, -68], "900 K": [-643, -446, -255, -98]}, "c": {"300 K": [null, null, -158, -38], "600 K": [-630, -432, -238, -69], "900 K": [-675, -477, -280, -99]}}, "conductivity_over_relaxation_time_1e18_per_ohm_m_s": {"300 K": [0.04, 0.4, 4.0, 34], "600 K": [0.039, 0.39, 3.8, 30], "900 K": [0.035, 0.35, 3.4, 26]}, "conductivity_over_relaxation_time_by_axis_1e18_per_ohm_m_s": {"a": {"300 K": [0.052, 0.52, 5.0, 41], "600 K": [0.049, 0.49, 4.7, 37], "900 K": [0.043, 0.43, 4.2, 32]}, "b": {"300 K": [0.054, 0.53, 5.1, 37], "600 K": [0.048, 0.48, 4.6, 33], "900 K": [0.041, 0.4, 3.9, 28]}, "c": {"300 K": [null, null, 2.0, 24], "600 K": [0.02, 0.21, 2.3, 21], "900 K": [0.021, 0.21, 2.1, 18]}}, "fermi_level_above_the_conduction_band_bottom_eV": {"300 K": [-0.08, -0.02, 0.07, 0.29], "600 K": [-0.22, -0.1, 0.04, 0.27], "900 K": [-0.39, -0.21, -0.02, 0.24]}, "conductivity_mass_in_electron_masses": {"300 K": [0.7, 0.7, 0.7, 0.83], "600 K": [0.72, 0.72, 0.73, 0.93], "900 K": [0.81, 0.81, 0.83, 1.1]}, "seebeck_mass_in_electron_masses": {"300 K": [0.95, 0.94, 1.0, 1.3], "600 K": [1.1, 1.1, 1.1, 1.2], "900 K": [1.2, 1.2, 1.2, 1.2]}, "highest_power_factor_over_relaxation_time_1e10_W_per_m_K2_s": {"300 K": 7.3, "600 K": 21, "900 K": 32}, "doping_at_that_power_factor_per_cm3": {"300 K": 3e+20, "600 K": 3e+20, "900 K": 4e+20}, "seebeck_coefficient_at_that_power_factor_microvolt_per_K": {"300 K": -81, "600 K": -130, "900 K": -156}, "with_a_coefficient_of_at_least_100_microvolt_per_K": {"highest_power_factor_over_relaxation_time_1e10_W_per_m_K2_s": {"300 K": 6.9}, "doping_at_that_power_factor_per_cm3": {"300 K": 2e+20}, "seebeck_coefficient_at_that_power_factor_microvolt_per_K": {"300 K": -100}}, "gap_of_these_bands_eV": 4.36}, "ground_state": {"method": "r²SCAN", "program": "dft", "energy_above_hull_meV_per_atom": 9, "magnetic_order": "none"}, "notes_on_the_results": {"notes": ["The bands have a gap of 4.36 eV, against a gap of 4.36 eV without spin–orbit coupling.", "Within 0.3 eV of their bottom, the conduction bands have minima at Γ (one valley), at a point near k = (0, 0.78, 0) (2 valleys, 0.11 eV higher) and at Γ (one valley, 0.22 eV higher). Here k is in the reciprocal axes of the conventional cell. Valleys with a barrier of under 15 meV between them count as one. Where two bands cross, the interpolation can make the crossing look like a valley.", "The sums count the calculated bands' states within 1.2 eV of the band edges, with BoltzTraP2's limit on the Fermi function's argument (fd._FD_XMAX) set to 60. For the second set, our script finds the mean squared velocity at each energy in bins of 0.005 meV, on up to eight randomly shifted k-meshes.", "BoltzTraP2 interpolated the bands from 489 k-points that symmetry leaves distinct, and misses further points near the edges by about 1 meV. The crystal's lattice planes lie up to 10.6 Å apart, so each k-point near a band edge was put on a line of 12 across the zone, at right angles to those planes. As a check, the sums were repeated with lines of half as many, and with a Fourier series that is smoother from one line to the next, each time with other random shifts. That changes the given tables of Seebeck coefficients and conductivities by 5% or less, with a coefficient's size taken as at least 86 μV/K and at most 500. Any that it changes by over 5%, or doesn't give, is null, as is an axis's coefficient wherever its conductivity is. So is any mass or power factor that rests on one, or itself changes by over 10%, or whose best doping isn't settled.", "The highest power factor is sought among the dopings of 10¹⁷ to 10²¹ per cm³ that give the coefficient the carriers' own sign, and leave the Fermi level within 0.5 eV of the gap. At 300 K its coefficient is under 100 μV/K in size, so the carriers' own conduction of heat would leave a poor thermoelectric.", "The remaining notes are on the crystal's structure and ground state.", "The crystal lies 9 meV per atom above another structure of this formula, one from the Materials Project in space group Fddd."]}, "run_times": {"this_property": ["r²SCAN+SOC single point with band energies, 3 runs (14 atoms, 32 k-points): from 14 s (bands at 28 k-points) to 36 s (bands at 101 k-points) on 16 vCPUs (AMD EPYC), summing to 83 s.", "r²SCAN+SOC single point with band energies, 2 runs (14 atoms, 32 k-points, bands at 148 k-points): 36 to 44 s each on 16 vCPUs (Intel Xeon).", "BoltzTraP2, band interpolation and Boltzmann transport, 3 runs (14 atoms, 18 bands): from 15 s (408 irreducible k-points) to 17 s (489 irreducible k-points) on 4 vCPUs (AMD EPYC), summing to 48 s.", "BoltzTraP2, band interpolation and search for valleys (14 atoms, 18 bands, 199 irreducible k-points): 2 s on 4 vCPUs (AMD EPYC).", "Together these used 47 vCPU-minutes."]}}